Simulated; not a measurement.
{"formula": "InSbSe3", "space_group": "Pnma", "property": "spin–orbit splittings at the band edges", "method": {"name": "r²SCAN with spin–orbit coupling", "program": "dft", "known_error": "In our tests on 11 semiconductors with no atom heavier than tellurium, r²SCAN's split-off energies were typically 5% under the measured ones (in Carrier and Wei, arXiv:cond-mat/0403409), while its gaps are usually too narrow, and its spin splittings have had only one test against measurement (Sakano et al., arXiv:1205.3005)."}, "notes": ["The bands, and so the gap, were made self-consistent with spin–orbit coupling, with no atom moved.", "The crystal has an inversion, which with time reversal keeps every level twofold, so no band's spins are split.", "Coordinates of k are in the reciprocal axes of the conventional cell.", "The remaining notes are on the crystal's structure and ground state.", "The gap in r²SCAN+rVV10 is typically 20 to 30% too narrow, by our tests."], "values": {"r²SCAN_gap_without_the_coupling_eV": 1.29, "r²SCAN_gap_with_the_coupling_eV": 1.22, "valence_top_at": "near k = (0, 0.19, 0)", "conduction_bottom_at": "near k = (0.21, 0, 0)", "valence_spin_splitting_meV": 0, "valence_spin_splitting_coefficient_α_eV_Å": 0, "conduction_spin_splitting_meV": 0, "conduction_spin_splitting_coefficient_α_eV_Å": 0}, "measured": ["Measured: band gap 0.92 eV (optical measurement)."], "structure": {"cell": {"a": 9.744, "b": 4, "c": 13.904}, "sites": [["In", "4c", 0.1481, 0.25, 0.0454], ["Sb", "4c", 0.0288, 0.25, 0.6429], ["Se", "4c", 0.0048, 0.25, 0.8811], ["Se", "4c", 0.161, 0.25, 0.4771], ["Se", "4c", 0.3065, 0.25, 0.2069]], "relaxed_in": "r²SCAN+rVV10", "starting_structure": "a calculated one from the Materials Project"}, "ground_state": {"method": "r²SCAN+rVV10", "program": "dft", "energy_above_hull_meV_per_atom": 0, "magnetic_order": "none"}, "notes_on_the_results": {"notes": ["Without the coupling, neither edge is a threefold level that lies clear of the other bands, so no split-off energy is given."]}, "run_times": {"this_property": ["r²SCAN single point, 2 runs (20 atoms): 26 s (72 k-points) and 28 s (20 k-points) on 4 vCPUs.", "r²SCAN single point with band energies, 3 runs (20 atoms, 20 k-points): from 26 s (bands at 34 k-points) to 50 s (bands at 43 k-points) on 4 vCPUs, summing to 1.7 min.", "r²SCAN+SOC single point with band energies (20 atoms, 20 k-points, with a search for the band edges over many further k-points): 29 s on 16 vCPUs (AMD EPYC).", "Together these used 18 vCPU-minutes."]}}